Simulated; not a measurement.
{"material": "Si₀.₅Ge₀.₅/Si₀.₈₄₃₇₅Ge₀.₁₅₆₂₅ on Si₀.₅Ge₀.₅(001)", "family": "junctions of silicon, germanium and tin", "design": {"substrate": "Si0.5Ge0.5", "face": "001", "first": "Si0.5Ge0.5", "second": "Si0.84375Ge0.15625"}, "junction": "Si₀.₅Ge₀.₅/Si₀.₈₄₃₇₅Ge₀.₁₅₆₂₅ on Si₀.₅Ge₀.₅(001)", "substrate": "Si0.5Ge0.5", "face": "001", "method": "VASP. Each layer is strained to the substrate's lattice and relaxed in r²SCAN+rVV10. Its band edges are HSE06's, plus the shift that spin–orbit coupling gives the valence edge in r²SCAN. A superlattice of the two, relaxed in r²SCAN, lines them up. An alloy's conduction edge is the centre of its lowest unfolded valley. Its valence edge comes from the centre of its cell's three top levels, split again by the standard three-band formula, with its parents' calculated splitting under this strain and the cell's own strength of spin–orbit coupling.", "check_against_measurements": {"summary": "Against 19 measured junctions on (001), the barrier for holes missed by 0.10 eV on average, which passed narrowly. Most were measured by only one laboratory each, 17 have pure silicon as one side, and only three differ in tin, by up to 10%. The four barriers for electrons all join silicon to alloys with at most 35% germanium, so those in germanium-rich or tin alloys are unchecked, as are junctions of germanium with its tin alloys, the (110) face and the gaps.", "properties": {"barrier for holes": {"bar": "met", "least_change_taken_as_resolved": "0.2 eV"}, "barrier for electrons": {"bar": "missed, with only four measured junctions against the six needed, though those were 0.05 eV off on average", "least_change_taken_as_resolved": "0.2 eV"}}}, "limits": "The atoms are at rest and the interfaces abrupt. Each layer is taken as coherent and uniform, whether or not it could be grown so. This method's gaps are mostly too small, by up to about 0.3 eV in cubic III–V compounds, 0.5 in cubic II–VI ones and 0.9 in ZnO, so it can close a narrow gap that is really open. Against the centre of the top levels in cells of 256 atoms, in r²SCAN without spin–orbit coupling, an alloy's valence edge was mostly within 0.04 eV, but up to 0.12 too low in alloys of very unlike anions, whose highest, partly localised level lay up to 0.18 above it. The small cell also mixes the valleys, so the conduction edge can lie 0.3 eV above the cell's lowest level, and is then uncertain by about 0.1.", "definition": "A barrier is the step in energy that a carrier meets in passing from the first layer into the second, as the mean of the superlattice's two interfaces. For electrons it is the second layer's conduction edge less the first's, and for holes the first layer's valence edge less the second's.", "barriers_eV": {"HSE06": {"electrons": -0.312, "holes": 0.142}, "HSE06 with spin–orbit coupling": {"electrons": -0.312, "holes": 0.192}}, "alignment_as_calculated": "of type II, with electrons in the second layer and holes in the first, whose edges lie 0.66 eV apart, though its smaller barrier is near enough to zero for the method's error to change the type", "first_layer": {"material": "Si0.5Ge0.5", "cell": "one special quasirandom structure of 32 atoms", "unstrained_a_by_Vegards_law_A": 5.541, "mean_strain_in_plane_percent": 0.0, "strain_along_growth_axis_percent": -0.26, "mean_tensile_stress_in_plane_GPa": 0.2, "mean_bond_lengths_A": {"Ge–Ge": 2.439, "Si–Ge": 2.396, "Si–Si": 2.359}, "band_gap_eV": {"HSE06": 1.027, "HSE06 with spin–orbit coupling": 0.968}, "HSE06_valleys_above_conduction_edge_eV": {"Δ": [0.06, 0.06, 0.0], "X": [0.2, 0.2, 0.13], "L": [0.46, 0.46, 0.46, 0.46], "Γ": [1.49]}, "splitting_of_top_two_valence_bands_from_its_parents_under_this_strain_eV": 0.0, "small_cells_own_highest_level_above_the_valence_edge_eV": 0.003, "structure_before_relaxing": {"cell_A": [[7.836, 0.0, 0.0], [0.0, 7.836, 0.0], [0.0, 0.0, 11.082]], "symbols": ["Ge", "Si", "Ge", "Ge", "Ge", "Ge", "Si", "Ge", "Si", "Si", "Si", "Ge", "Si", "Ge", "Ge", "Ge", "Ge", "Si", "Si", "Si", "Ge", "Ge", "Ge", "Si", "Si", "Si", "Ge", "Si", "Si", "Ge", "Si", "Si"], "positions_A": [[0.0, 0.0, 0.693], [1.959, 0.0, 2.078], [1.959, 1.959, 3.463], [0.0, 1.959, 4.848], [0.0, 0.0, 6.234], [1.959, 0.0, 7.619], [1.959, 1.959, 9.004], [0.0, 1.959, 10.389], [0.0, 3.918, 0.693], [1.959, 3.918, 2.078], [1.959, 5.877, 3.463], [0.0, 5.877, 4.848], [0.0, 3.918, 6.234], [1.959, 3.918, 7.619], [1.959, 5.877, 9.004], [0.0, 5.877, 10.389], [3.918, 0.0, 0.693], [5.877, 0.0, 2.078], [5.877, 1.959, 3.463], [3.918, 1.959, 4.848], [3.918, 0.0, 6.234], [5.877, 0.0, 7.619], [5.877, 1.959, 9.004], [3.918, 1.959, 10.389], [3.918, 3.918, 0.693], [5.877, 3.918, 2.078], [5.877, 5.877, 3.463], [3.918, 5.877, 4.848], [3.918, 3.918, 6.234], [5.877, 3.918, 7.619], [5.877, 5.877, 9.004], [3.918, 5.877, 10.389]]}, "structure_after_relaxing": {"cell_A": [[7.836, 0.0, 0.0], [0.0, 7.836, 0.0], [0.0, 0.0, 11.053]], "symbols": ["Ge", "Si", "Ge", "Ge", "Ge", "Ge", "Si", "Ge", "Si", "Si", "Si", "Ge", "Si", "Ge", "Ge", "Ge", "Ge", "Si", "Si", "Si", "Ge", "Ge", "Ge", "Si", "Si", "Si", "Ge", "Si", "Si", "Ge", "Si", "Si"], "positions_A": [[0.0, -0.0, 0.748], [1.976, -0.028, 2.099], [1.989, 1.974, 3.428], [-0.031, 1.99, 4.814], [-0.0, 0.0, 6.221], [1.977, 0.031, 7.628], [1.989, 1.977, 9.006], [0.031, 1.989, 10.385], [0.0, 3.918, 0.743], [1.973, 3.946, 2.046], [1.99, 5.862, 3.428], [0.031, 5.846, 4.814], [-0.0, 3.918, 6.218], [1.974, 3.888, 7.569], [1.989, 5.86, 9.006], [-0.031, 5.847, 10.385], [3.918, 0.0, 0.689], [5.86, 0.028, 2.099], [5.847, 1.974, 3.428], [3.946, 1.989, 4.813], [3.918, -0.0, 6.162], [5.859, -0.031, 7.628], [5.848, 1.976, 9.006], [3.89, 1.989, 10.383], [3.918, 3.918, 0.689], [5.863, 3.89, 2.046], [5.847, 5.862, 3.428], [3.89, 5.847, 4.813], [3.918, 3.918, 6.164], [5.862, 3.948, 7.569], [5.847, 5.859, 9.006], [3.946, 5.847, 10.383]]}}, "second_layer": {"material": "Si0.84375Ge0.15625", "cell": "one special quasirandom structure of 32 atoms", "unstrained_a_by_Vegards_law_A": 5.466, "mean_strain_in_plane_percent": 1.37, "strain_along_growth_axis_percent": -1.19, "mean_tensile_stress_in_plane_GPa": 2.5, "mean_bond_lengths_A": {"Ge–Ge": 2.448, "Si–Ge": 2.402, "Si–Si": 2.369}, "band_gap_eV": {"HSE06": 0.857, "HSE06 with spin–orbit coupling": 0.849}, "HSE06_valleys_above_conduction_edge_eV": {"Δ": [0.24, 0.24, 0.0], "X": [0.32, 0.32, 0.14], "L": [0.93, 0.93, 0.93, 0.94], "Γ": [2.2]}, "splitting_of_top_two_valence_bands_from_its_parents_under_this_strain_eV": 0.153, "small_cells_own_highest_level_above_the_valence_edge_eV": 0.002, "structure_before_relaxing": {"cell_A": [[7.836, 0.0, 0.0], [0.0, 7.836, 0.0], [0.0, 0.0, 10.793]], "symbols": ["Si", "Si", "Si", "Si", "Si", "Si", "Si", "Si", "Si", "Si", "Si", "Ge", "Si", "Si", "Si", "Ge", "Ge", "Si", "Si", "Si", "Si", "Si", "Si", "Si", "Si", "Ge", "Si", "Si", "Si", "Si", "Si", "Ge"], "positions_A": [[0.0, 0.0, 0.675], [1.959, 0.0, 2.024], [1.959, 1.959, 3.373], [0.0, 1.959, 4.722], [0.0, 0.0, 6.071], [1.959, 0.0, 7.42], [1.959, 1.959, 8.769], [0.0, 1.959, 10.118], [0.0, 3.918, 0.675], [1.959, 3.918, 2.024], [1.959, 5.877, 3.373], [0.0, 5.877, 4.722], [0.0, 3.918, 6.071], [1.959, 3.918, 7.42], [1.959, 5.877, 8.769], [0.0, 5.877, 10.118], [3.918, 0.0, 0.675], [5.877, 0.0, 2.024], [5.877, 1.959, 3.373], [3.918, 1.959, 4.722], [3.918, 0.0, 6.071], [5.877, 0.0, 7.42], [5.877, 1.959, 8.769], [3.918, 1.959, 10.118], [3.918, 3.918, 0.675], [5.877, 3.918, 2.024], [5.877, 5.877, 3.373], [3.918, 5.877, 4.722], [3.918, 3.918, 6.071], [5.877, 3.918, 7.42], [5.877, 5.877, 8.769], [3.918, 5.877, 10.118]]}, "structure_after_relaxing": {"cell_A": [[7.836, 0.0, 0.0], [0.0, 7.836, 0.0], [0.0, 0.0, 10.802]], "symbols": ["Si", "Si", "Si", "Si", "Si", "Si", "Si", "Si", "Si", "Si", "Si", "Ge", "Si", "Si", "Si", "Ge", "Ge", "Si", "Si", "Si", "Si", "Si", "Si", "Si", "Si", "Ge", "Si", "Si", "Si", "Si", "Si", "Ge"], "positions_A": [[0.001, 0.025, 0.696], [1.938, 0.01, 2.05], [1.956, 1.961, 3.391], [0.003, 1.959, 4.738], [0.003, 0.028, 6.097], [1.963, 0.011, 7.422], [1.959, 1.96, 8.773], [0.004, 1.957, 10.124], [0.024, 3.894, 0.675], [1.962, 3.906, 2.029], [1.979, 5.874, 3.359], [0.004, 5.878, 4.736], [-0.0, 3.891, 6.09], [1.959, 3.908, 7.415], [1.954, 5.877, 8.726], [0.004, 5.881, 10.122], [3.918, 0.03, 0.691], [5.898, 0.01, 2.052], [5.881, 1.937, 3.412], [3.915, 1.955, 4.731], [3.915, 0.004, 6.076], [5.874, 0.011, 7.423], [5.877, 1.964, 8.779], [3.914, 1.98, 10.103], [3.894, 3.889, 0.668], [5.874, 3.906, 2.03], [5.857, 5.897, 3.38], [3.915, 5.881, 4.728], [3.918, 3.914, 6.069], [5.877, 3.908, 7.416], [5.882, 5.874, 8.732], [3.914, 5.854, 10.099]]}}, "superlattice_before_relaxing": {"cell_A": [[7.836, 0.0, 0.0], [0.0, 7.836, 0.0], [0.0, 0.0, 32.782]], "symbols": ["Ge", "Si", "Ge", "Ge", "Ge", "Ge", "Si", "Ge", "Si", "Si", "Si", "Ge", "Si", "Ge", "Ge", "Ge", "Ge", "Si", "Si", "Si", "Ge", "Ge", "Ge", "Si", "Si", "Si", "Ge", "Si", "Si", "Ge", "Si", "Si", "Ge", "Si", "Ge", "Ge", "Si", "Si", "Si", "Ge", "Ge", "Si", "Si", "Si", "Si", "Si", "Ge", "Si", "Si", "Si", "Si", "Si", "Si", "Si", "Si", "Si", "Si", "Si", "Si", "Ge", "Si", "Si", "Si", "Ge", "Ge", "Si", "Si", "Si", "Si", "Si", "Si", "Si", "Si", "Ge", "Si", "Si", "Si", "Si", "Si", "Ge", "Si", "Si", "Si", "Si", "Si", "Si", "Si", "Ge", "Ge", "Si", "Si", "Si", "Si", "Ge", "Si", "Si"], "positions_A": [[0.0, 7.836, 0.748], [1.976, 7.808, 2.099], [1.989, 1.974, 3.428], [7.806, 1.99, 4.814], [7.836, 0.0, 6.221], [1.977, 0.031, 7.628], [1.989, 1.977, 9.006], [0.031, 1.989, 10.385], [0.0, 3.918, 0.743], [1.973, 3.946, 2.046], [1.99, 5.862, 3.428], [0.031, 5.846, 4.814], [0.0, 3.918, 6.218], [1.974, 3.888, 7.569], [1.989, 5.86, 9.006], [7.805, 5.847, 10.385], [3.918, 0.0, 0.689], [5.86, 0.028, 2.099], [5.847, 1.974, 3.428], [3.946, 1.989, 4.813], [3.918, 0.0, 6.162], [5.859, 7.806, 7.628], [5.848, 1.976, 9.006], [3.89, 1.989, 10.383], [3.918, 3.918, 0.689], [5.863, 3.89, 2.046], [5.847, 5.862, 3.428], [3.89, 5.847, 4.813], [3.918, 3.918, 6.164], [5.862, 3.948, 7.569], [5.847, 5.859, 9.006], [3.946, 5.847, 10.383], [0.0, 7.836, 11.801], [1.976, 7.808, 13.152], [1.989, 1.974, 14.48], [7.806, 1.99, 15.867], [0.0, 3.918, 11.795], [1.973, 3.946, 13.099], [1.99, 5.862, 14.481], [0.031, 5.846, 15.867], [3.918, 0.0, 11.742], [5.86, 0.028, 13.152], [5.847, 1.974, 14.481], [3.946, 1.989, 15.866], [3.918, 3.918, 11.742], [5.863, 3.89, 13.099], [5.847, 5.862, 14.48], [3.89, 5.847, 15.866], [0.001, 0.025, 17.275], [1.938, 0.01, 18.63], [1.956, 1.961, 19.97], [0.003, 1.959, 21.317], [0.003, 0.028, 22.676], [1.963, 0.011, 24.001], [1.959, 1.96, 25.352], [0.004, 1.957, 26.704], [0.024, 3.894, 17.254], [1.962, 3.906, 18.608], [1.979, 5.874, 19.938], [0.004, 5.878, 21.315], [7.836, 3.891, 22.669], [1.959, 3.908, 23.994], [1.954, 5.877, 25.305], [0.004, 5.881, 26.701], [3.918, 0.03, 17.27], [5.898, 0.01, 18.631], [5.881, 1.937, 19.991], [3.915, 1.955, 21.31], [3.915, 0.004, 22.655], [5.874, 0.011, 24.002], [5.877, 1.964, 25.358], [3.914, 1.98, 26.682], [3.894, 3.889, 17.247], [5.874, 3.906, 18.609], [5.857, 5.897, 19.959], [3.915, 5.881, 21.307], [3.918, 3.914, 22.648], [5.877, 3.908, 23.995], [5.882, 5.874, 25.311], [3.914, 5.854, 26.678], [0.001, 0.025, 28.077], [1.938, 0.01, 29.431], [1.956, 1.961, 30.772], [0.003, 1.959, 32.119], [0.024, 3.894, 28.056], [1.962, 3.906, 29.41], [1.979, 5.874, 30.74], [0.004, 5.878, 32.117], [3.918, 0.03, 28.072], [5.898, 0.01, 29.433], [5.881, 1.937, 30.793], [3.915, 1.955, 32.112], [3.894, 3.889, 28.049], [5.874, 3.906, 29.411], [5.857, 5.897, 30.761], [3.915, 5.881, 32.109]]}, "superlattice_after_relaxing": {"cell_A": [[7.836, 0.0, 0.0], [0.0, 7.836, 0.0], [0.0, 0.0, 32.782]], "symbols": ["Ge", "Si", "Ge", "Ge", "Ge", "Ge", "Si", "Ge", "Si", "Si", "Si", "Ge", "Si", "Ge", "Ge", "Ge", "Ge", "Si", "Si", "Si", "Ge", "Ge", "Ge", "Si", "Si", "Si", "Ge", "Si", "Si", "Ge", "Si", "Si", "Ge", "Si", "Ge", "Ge", "Si", "Si", "Si", "Ge", "Ge", "Si", "Si", "Si", "Si", "Si", "Ge", "Si", "Si", "Si", "Si", "Si", "Si", "Si", "Si", "Si", "Si", "Si", "Si", "Ge", "Si", "Si", "Si", "Ge", "Ge", "Si", "Si", "Si", "Si", "Si", "Si", "Si", "Si", "Ge", "Si", "Si", "Si", "Si", "Si", "Ge", "Si", "Si", "Si", "Si", "Si", "Si", "Si", "Ge", "Ge", "Si", "Si", "Si", "Si", "Ge", "Si", "Si"], "positions_A": [[0.006, 7.86, 0.74], [1.973, 7.816, 2.104], [1.991, 1.976, 3.433], [7.802, 1.991, 4.812], [7.836, -0.0, 6.222], [1.978, 0.031, 7.633], [1.992, 1.978, 9.014], [0.031, 1.991, 10.393], [0.001, 3.895, 0.725], [1.974, 3.937, 2.034], [1.986, 5.858, 3.416], [0.033, 5.844, 4.813], [-0.0, 3.917, 6.219], [1.975, 3.887, 7.572], [1.99, 5.859, 9.014], [7.803, 5.845, 10.392], [3.912, -0.003, 0.696], [5.863, 0.024, 2.092], [5.844, 1.974, 3.418], [3.949, 1.989, 4.812], [3.918, -0.002, 6.161], [5.859, 7.804, 7.633], [5.846, 1.977, 9.012], [3.891, 1.992, 10.395], [3.918, 3.92, 0.673], [5.863, 3.893, 2.034], [5.851, 5.86, 3.423], [3.889, 5.846, 4.804], [3.919, 3.919, 6.162], [5.862, 3.95, 7.571], [5.845, 5.857, 9.013], [3.947, 5.844, 10.394], [-0.003, 7.835, 11.807], [1.976, 7.805, 13.151], [1.984, 1.964, 14.482], [7.816, 1.96, 15.894], [-0.0, 3.919, 11.806], [1.968, 3.949, 13.116], [1.986, 5.871, 14.495], [0.029, 5.877, 15.893], [3.921, -0.0, 11.749], [5.86, 0.03, 13.164], [5.852, 1.971, 14.502], [3.935, 1.986, 15.867], [3.919, 3.918, 11.762], [5.868, 3.888, 13.118], [5.85, 5.865, 14.494], [3.891, 5.852, 15.876], [0.001, -0.001, 17.284], [1.947, 0.008, 18.62], [1.961, 1.961, 19.961], [0.001, 1.959, 21.3], [0.003, 0.031, 22.667], [1.961, 0.013, 23.994], [1.959, 1.958, 25.348], [0.004, 1.955, 26.7], [0.025, 3.919, 17.27], [1.97, 3.91, 18.604], [1.986, 5.876, 19.937], [0.005, 5.879, 21.309], [7.836, 3.888, 22.661], [1.958, 3.906, 23.99], [1.954, 5.879, 25.299], [0.003, 5.883, 26.698], [3.917, 0.006, 17.233], [5.889, -0.002, 18.62], [5.875, 1.938, 19.971], [3.917, 1.955, 21.304], [3.915, 0.007, 22.653], [5.875, 0.012, 23.996], [5.878, 1.962, 25.354], [3.914, 1.978, 26.678], [3.891, 3.914, 17.221], [5.865, 3.921, 18.603], [5.85, 5.899, 19.966], [3.913, 5.883, 21.313], [3.918, 3.912, 22.646], [5.879, 3.907, 23.991], [5.883, 5.876, 25.305], [3.915, 5.857, 26.675], [0.001, 0.027, 28.079], [1.935, 0.01, 29.439], [1.953, 1.969, 30.772], [0.01, 1.984, 32.132], [0.024, 3.893, 28.047], [1.96, 3.907, 29.401], [1.976, 5.867, 30.742], [-0.001, 5.851, 32.118], [3.918, 0.031, 28.078], [5.902, 0.014, 29.441], [5.884, 1.945, 30.804], [3.909, 1.977, 32.109], [3.894, 3.888, 28.044], [5.876, 3.903, 29.403], [5.86, 5.89, 30.755], [3.919, 5.858, 32.094]]}, "run_times": ["r²SCAN+rVV10 relaxation of a strained layer in VASP, 2 runs (32 atoms): 821 to 937 s each on 16 vCPUs (AMD EPYC, Intel Xeon).", "r²SCAN and HSE06 levels of a strained layer in VASP, 2 runs (32 atoms): 625 to 923 s each on 16 vCPUs (AMD EPYC, Intel Xeon).", "r²SCAN levels of a strained layer, without and with spin–orbit coupling, in VASP, 2 runs (32 atoms): 342 to 814 s each on 16 vCPUs (AMD EPYC, Intel Xeon).", "r²SCAN relaxation of the superlattice in VASP (96 atoms): 419 s on 60 vCPUs (Intel Xeon)."]}